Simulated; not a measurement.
{"formula": "Na2Tb2ZrSe6", "space_group": "C2/m", "property": "effective masses", "method": {"name": "r²SCAN+rVV10 without spin–orbit coupling or phonons, as the bare bands' conductivity masses, averaged over each edge's carriers at 300 K", "program": "Our DFT code and BoltzTraP2 26.3.1", "known_error": "We have no test with 4f electrons in the core, and in our tests against HSE06 with spin–orbit coupling, r²SCAN's mean masses were 8% off for the electrons of 12 semiconductors and 13% off for the holes of nine, which were mostly too light."}, "notes": ["A carrier's mass is the harmonic mean over directions.", "The distance to the next band is the least at one k-point, among the states within 0.1 eV of the edge.", "Real 4f levels, which are left out, can lie within the gap, and then take the place of a band edge.", "Coordinates of k are in the reciprocal axes of the conventional cell.", "The remaining notes are on the crystal's structure and ground state.", "Tb is calculated as trivalent, with its 4f electrons held in the core, so their moment and levels are left out. Its PAW file is pslibrary's, regenerated with an added f projector that was set by agreement with VASP.", "The gap in r²SCAN+rVV10 is typically 20 to 30% too narrow, by our tests."], "values": {"electron_mass_mₑ": 0.63, "electron_masses_by_direction_mₑ": {"along b": 0.51, "at 4° from a": 0.55, "at 4° from the normal to the ab plane": 1.0}, "electron_density_of_states_mass_mₑ": 1.4, "effective_density_of_conduction_states_at_300_K_per_cm3": 4.2e+19, "conduction_bottom_at": "zone-boundary point k = (0, 1, 0)", "distance_to_the_next_conduction_band_eV": 0.26, "hole_mass_mₑ": 0.64, "hole_masses_by_direction_mₑ": {"along b": 0.42, "along a": 0.48, "normal to the ab plane": 4.5}, "hole_density_of_states_mass_mₑ": 1.2, "effective_density_of_valence_states_at_300_K_per_cm3": 3.4e+19, "valence_top_at": "Γ", "distance_to_the_next_valence_band_eV": 0.0}, "structure": {"cell": {"a": 7.007, "b": 12.033, "c": 7.264, "beta": 108.96}, "sites": [["Na", "4g", 0, 0.1706, 0], ["Tb", "4h", 0, 0.3336, 0.5], ["Zr", "2c", 0, 0, 0.5], ["Se", "4i", 0.2393, 0, 0.2722], ["Se", "8j", 0.2371, 0.1588, 0.7294]], "relaxed_in": "r²SCAN+rVV10", "starting_structure": "a calculated one from the Alexandria database"}, "ground_state": {"method": "r²SCAN+rVV10", "program": "our DFT code", "energy_above_hull_meV_per_atom": 25, "magnetic_order_without_4f_moments": "none"}, "run_times": {"this_property": ["Our DFT code, r²SCAN+rVV10 single point with band energies, 6 runs (11 atoms, 32 k-points): from 7 s (bands at 100 k-points) to 20 s (bands at 320 k-points) on 16 vCPUs, summing to 90 s.", "BoltzTraP2, band interpolation and Boltzmann transport (11 atoms, 6 bands, 684 irreducible k-points): 27 s on 4 vCPUs (AMD EPYC).", "Together these used 26 vCPU-minutes."]}}